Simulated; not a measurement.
{"formula": "FeBON", "space_group": "P4/nmm", "property": "relaxed structure and formation energy", "method": {"name": "r²SCAN", "program": "dft", "known_error": "On magnetic metals in our tests, it missed measured formation enthalpies by 0.08 eV per atom and volumes by 2% on average. Its competing phases and elements may have used one too. Put on one zero, their energies agreed within 0.13 meV per atom in nine of ten, but about one magnetic run in fifty ended in another state."}, "notes": ["A learned potential took the relaxation's first steps, and DFT finished it. No distortion of lower symmetry was looked for, except any that an order of spins or orbitals brings, so the crystal may be unstable against one.", "The hull is built from a list of measured and predicted phases of these elements, in the same method. Most of those were relaxed by a learned potential and then loosely by DFT, which in a few left the potential's cell as it was.", "In our tests the cohesive energies of 22 transition metals missed by 0.4 eV per atom on average, and a compound carries its elements' errors in proportion.", "The states at the Fermi level are averaged over about 0.1 eV.", "Our list of phases has no other structure of this formula, so none was compared.", "A non-collinear magnetic order, of which none was calculated, may be lower.", "r²SCAN can give a metal moments that are too large, or that the real one lacks, and can choose the wrong order."], "values": {"formation_energy_eV_per_atom": -0.595, "energy_above_hull_meV_per_atom": 812, "cohesive_energy_eV_per_atom": 5.22, "band_gap_eV": 0.0, "states_at_fermi_level_per_eV_per_atom": 0.09, "unenhanced_sommerfeld_coefficient_mJ_per_K2_per_mol_of_atoms": 0.22, "density_g_per_cm3": 4.83, "volume_Å3_per_atom": 8.31, "magnetic_order": "antiferromagnetic", "kind_of_order_is_decided_in_this_method": true, "net_moment_μB_per_formula_unit": 0.0, "dimensions_of_bonding": 3, "is_polar": false, "nearest_neighbours_Å": {"B–N": 1.46, "B–O": 1.73, "Fe–N": 1.95}, "neighbours": {"Fe": "4 N at 1.95 Å and 4 Fe at 2.29 Å [FeN₄ tetrahedron]", "B": "1 N at 1.46 Å and 4 O at 1.73 Å", "O": "4 B at 1.73 Å", "N": "1 B at 1.46 Å and 4 Fe at 1.95 Å"}, "lowest_mixture_of_other_formulas": [{"formula": "BN", "space_group": "P6_3/mmc", "share_of_atoms": 0.5, "formation_energy_eV_per_atom": -1.379, "structure_is_from": "the Materials Project"}, {"formula": "Fe3O4", "space_group": "Fd-3m", "share_of_atoms": 0.438, "formation_energy_eV_per_atom": -1.639, "structure_is_from": "the Materials Project"}, {"formula": "Fe", "share_of_atoms": 0.062}], "energy_above_that_mixture_meV_per_atom": 812}, "structure": {"origin_choice": 2, "cell": {"a": 3.235, "c": 6.351}, "sites": [["Fe", "2a", 0.75, 0.25, 0], ["B", "2c", 0.25, 0.25, 0.4012], ["O", "2b", 0.75, 0.25, 0.5], ["N", "2c", 0.25, 0.25, 0.1709]], "relaxed_in": "r²SCAN", "before_relaxation": {"source": "a calculated one from the Open Quantum Materials Database", "space_group": "P4/nmm", "origin_choice": 2, "cell": {"a": 3.332, "c": 6.476}, "sites": [["Fe", "2a", 0.75, 0.25, 0], ["B", "2c", 0.25, 0.25, 0.4003], ["O", "2b", 0.75, 0.25, 0.5], ["N", "2c", 0.25, 0.25, 0.1782]]}}, "notes_on_the_results": {"notes": ["Through its 4 N, Fe shares edges with 4 Fe, and corners with 4 Fe (Fe–N–Fe 112°) and 4 B. Through its 4 O and 1 N, B shares edges with 4 B, and corners with 4 Fe and 4 B (B–O–B 138°).", "The formation energy is relative to ferromagnetic bcc Fe, α-rhombohedral B, O₂ molecules and N₂ molecules.", "It has no gap, as the valence and conduction bands overlap, by at least 0.54 eV."]}, "run_times": {"relaxation_and_ground_state": ["The learned potential PET-OMat, first guess at the structure, which DFT may not use (8 atoms): 10 s on 4 vCPUs (Intel Xeon).", "r²SCAN single point, 15 runs: from 7 s (8 atoms, 648 k-points, light settings) to 29 s (8 atoms, 1,280 k-points, spin-polarised) on 4 vCPUs (AMD EPYC), summing to 3.1 min.", "r²SCAN single point, 11 runs (spin-polarised): from 7 s (16 atoms, 400 k-points, light settings) to 21 s (32 atoms, 336 k-points) on 16 vCPUs (AMD EPYC), summing to 2.3 min.", "r²SCAN relaxation, 4 runs (spin-polarised): from 13 s (16 atoms, 288 k-points, 8 steps) to 22 s (32 atoms, 144 k-points, 7 steps) on 16 vCPUs (AMD EPYC), summing to 64 s.", "r²SCAN relaxation (8 atoms, 576 k-points, 7 steps): 15 s on 4 vCPUs (AMD EPYC).", "r²SCAN single point with band energies, 2 runs (8 atoms, 1,280 k-points, spin-polarised): 13 s (bands at 288 k-points) and 26 s (bands at 931 k-points) on 16 vCPUs (AMD EPYC).", "r²SCAN single point with band energies (8 atoms, 1,280 k-points, bands at 7 k-points, spin-polarised): 24 s on 4 vCPUs (AMD EPYC).", "Together these used 79 vCPU-minutes."]}}